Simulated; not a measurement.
{"formula": "Ni2NbBO6", "space_group": "Pnma", "property": "magnetic ordering temperature, exchange couplings and magnons", "method": {"name": "r²SCAN+U (U = 2.4 eV on Ni) fit to collinear orders' energies, with a classical Monte Carlo", "program": "The DFT code and UppASD 6.0.2", "known_error": "On oxides and fluorides with a U it was mostly too low, and came within a quarter of the measured ordering temperature for 7 of 9 in our first test but only 1 of 11 in a second, where it gave 0.1 to 2 times the measured one, and it was far too high for a ferromagnetic iodide."}, "notes": ["The couplings are from the energies of collinear orders, with the relaxed crystal held. 23 runs were made, in cells of up to 80 atoms. The k-meshes have 16 to 45 points.", "The magnons are from linear spin-wave theory without anisotropy.", "The Curie–Weiss temperature is much rougher than an ordering temperature, and can have the wrong sign where couplings compete.", "A coupling's neighbours are the number of such pairs that an atom of its first site has, on average.", "With the same couplings, quantum spins S would have mean-field and Curie–Weiss temperatures (S + 1)/S times as large as these classical ones.", "With a U the couplings and magnons may still be too strong. Classical spins order too low, which can hide that in the temperature.", "The remaining notes are on the crystal's structure and ground state.", "In our tests on oxides of divalent Mn or Ni, the gap in r²SCAN with a U was mostly too narrow, by up to 1.8 eV.", "r²SCAN+U can choose the wrong magnetic order, or give one to a crystal that really has none."], "values": {"neel_temperature_K": 16, "mean_field_temperature_K": 23, "curie_weiss_temperature_K": 10, "model_keeps_the_order": true, "magnon_bandwidth_meV": 9.8, "fastest_magnon_speed_km_per_s": 1.2, "mean_spins_with_what_they_induce_μB": {"Ni": 2.0}, "chief_couplings": [{"pair": "Ni–Ni", "distance_Å": 2.99, "neighbours": 1, "spins": "parallel", "J_meV": 1.74}, {"pair": "Ni–Ni", "distance_Å": 3.11, "neighbours": 1, "spins": "opposed", "J_meV": 0.35}, {"pair": "Ni–Ni", "distance_Å": 3.44, "neighbours": 2, "spins": "parallel", "J_meV": 1.34}, {"pair": "Ni–Ni", "distance_Å": 4.5, "neighbours": 2, "spins": "parallel", "J_meV": 0.07}, {"pair": "Ni–Ni", "distance_Å": 5.11, "neighbours": 2, "spins": "opposed", "J_meV": 0.16}, {"pair": "Ni–Ni", "distance_Å": 5.24, "neighbours": 1, "spins": "parallel", "J_meV": -0.31}, {"pair": "Ni–Ni", "distance_Å": 5.39, "neighbours": 4, "spins": "opposed", "J_meV": 0.13}, {"pair": "Ni–Ni", "distance_Å": 5.46, "neighbours": 2, "spins": "opposed", "J_meV": -0.21}, {"pair": "Ni–Ni", "distance_Å": 5.46, "neighbours": 2, "spins": "parallel", "J_meV": 0.08}, {"pair": "Ni–Ni", "distance_Å": 5.53, "neighbours": 1, "spins": "opposed", "J_meV": -1.2}, {"pair": "Ni–Ni", "distance_Å": 5.6, "neighbours": 2, "spins": "parallel", "J_meV": -0.06}, {"pair": "Ni–Ni", "distance_Å": 6.27, "neighbours": 2, "spins": "opposed", "J_meV": -0.11}, {"pair": "Ni–Ni", "distance_Å": 6.41, "neighbours": 2, "spins": "opposed", "J_meV": -0.01}, {"pair": "Ni–Ni", "distance_Å": 6.68, "neighbours": 2, "spins": "opposed", "J_meV": -0.36}, {"pair": "Ni–Ni", "distance_Å": 7.12, "neighbours": 2, "spins": "opposed", "J_meV": -0.16}]}, "structure": {"cell": {"a": 10.091, "b": 8.633, "c": 4.496}, "sites": [["Ni", "8d", 0.1354, 0.0701, 0.0207], ["Nb", "4c", 0.4195, 0.25, 0.0251], ["B", "4c", 0.2261, 0.25, 0.5909], ["O", "4c", 0.0844, 0.25, 0.7168], ["O", "4c", 0.2271, 0.25, 0.2721], ["O", "8d", 0.0393, 0.5836, 0.7587], ["O", "8d", 0.2081, 0.6158, 0.2404]], "relaxed_in": "r²SCAN+U (U = 2.4 eV on Ni)", "starting_structure": "a measured one from the Crystallography Open Database"}, "ground_state": {"method": "r²SCAN+U", "program": "dft", "energy_above_hull_meV_per_atom": 0, "magnetic_order": "antiferromagnetic"}, "notes_on_the_results": {"notes": ["They are fitted to E = −Σ J e·e over pairs of unit vectors, so a positive J favours parallel spins. There are 16 couplings, out to 7.1 Å, which take in those of longer bonds. The fit has no separate term for 2 bonds within that reach. The fit misses the energies by 0.01 meV per spin, where those energies span 5.9 meV per spin.", "All of one atom's couplings add up to: Ni +6.00 meV. In such a sum each counts as positive where it favours this order. In the model, parallel spins lie 1.7 meV per spin above this order, with the structure held.", "In the model this order is stable against every small turn, so no spiral, canting or other order lies lower."]}, "run_times": {"this_property": ["r²SCAN+U single point, 23 runs (spin-polarised): from 16 s (40 atoms, 45 k-points) to 58 s (80 atoms, 3×3×3 k-mesh) on 16 vCPUs (AMD EPYC), summing to 13 min.", "UppASD, classical Heisenberg Monte Carlo temperature scan with the model's ground state and spin waves (8 spins and 112 couplings per cell, supercells of some thousands of spins): 16 s on 16 vCPUs (Intel Xeon).", "Together these used 3.5 vCPU-hours."]}}